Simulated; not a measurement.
{"material": "amorphous Ge₃₃As₂₇Te₂₂Se₁₈", "family": "selector and phase-change alloys", "design": {"base": "Ge", "second": "Se", "second_percent": 18, "third": "Te", "third_percent": 22, "fourth": "As", "fourth_percent": 27}, "nominal_atomic_percent": {"As": 27.0, "Ge": 33.0, "Se": 18.0, "Te": 22.0}, "method": "A learned potential (a NEP) cooled 6 melts of about 99 atoms (starting temperature 1200 K) at 0.7 K/ps, under 0.3 GPa, and another, PET-MAD, annealed them. r²SCAN+rVV10 then relaxed each glass's atoms and volume at 0 K. The melts were cooled under a load, which was chosen to bring six trial glasses near their measured densities. So fast a quench leaves more disorder than a real glass has, and the composition may really crystallise or unmix. The cells were relaxed in r²SCAN+rVV10 at one k-point, without spin, first by VASP and then more tightly by our DFT code, which moved a cell's atoms by up to 1.12 Å. The density, the neighbours, the spectrum and HSE06's levels are our DFT code's, of the cells as it left them. The moduli, the formation energy and any dielectric constant are VASP's, of the cells as VASP had left them. A cell counts as relaxed if no force is over 0.15 eV/Å. A learned potential proposes how the ions follow a strain or a field, and directions in which it slides are pinned. That can leave one cell's modulus a fifth too high. The moduli are Voigt's averages, an upper bound. Neighbours are counted within 0.4 Å of the sum of their covalent radii but not across four-membered rings, and their means are over the atoms. The mean bond length averages each kind of bond's median. The formation energy is from the elements' crystals and molecules, whose runs had their own cutoff and k-meshes, with no correction. The electrons' responses are plain r²SCAN's. The spectrum is our DFT code's, of independent electrons on a 2×2×2 mesh, with the empty bands raised by HSE06's shift. Tauc's line is fitted where α is 100,000 to 400,000 per cm. The index is at 1550 nm, from that spectrum alone. The index leaves out the defects' absorption, below the Tauc gap or under 0.25 eV in r²SCAN. From that cut up to the foot of the range of Tauc's fit, or to 0.2 eV above the cut if that is higher, ε₂ is capped by a curve of Tauc's form, (1 − cut/E)², which is scaled to meet the spectrum there, so that ε₂ falls to zero with no step. That shape is a choice. The index's standard error holds the cut and the cap still. A nearly gapless cell's index can be a fifth from the others'. In plain r²SCAN the mean gap of the cells is 0.51 eV at Γ, but 0.24 eV on the spectrum's mesh, so a gap at Γ can overstate a cell's band gap.", "check_against_measurements": {"summary": "Against measurements on chalcogenide films and glasses, this method's mean error, and its root-mean-square error in a change, were: density 3% low and 4% (32 cases, and 1 with no value); Young's modulus 14% low and 20% (32 cases); index 7% high and 11% (18 cases); dielectric constant κ 4% high and 24% (8 cases, and 2 with no value); Tauc gap 22% low and 29% (27 cases). Over amorphous materials of all sorts, they were 1% high and 2% for 50 bond lengths, and 1% high and 13% for 53 coordination numbers. Between like materials the Tauc gap did no better than predicting no change. There were too few cases to judge dielectric constant κ. No formation energy or thermal conductivity was compared. The check didn't have the cap on the spectrum, or our DFT code's relaxation, spectra and levels, so the errors with those are untested.", "properties": {"density": {"bar": "met", "least_change_taken_as_resolved": "10%"}, "Young's modulus": {"bar": "missed, with an error in a change of 20%, against a bar of 13% and 44% for predicting no change", "least_change_taken_as_resolved": "22%"}, "refractive index": {"bar": "missed, with an error in a change of 11%, against a bar of 3.5% and 22% for predicting no change", "least_change_taken_as_resolved": "13%"}, "mean bond length": {"bar": "missed, with an error in a change of 2.7% among films, against a bar of 2% and 22% for predicting no change", "least_change_taken_as_resolved": "4%"}, "mean coordination number": {"bar": "missed, with an error in a change of 13% (15% among films), against a bar of 10% and 69% for predicting no change", "least_change_taken_as_resolved": "17%"}}, "failed": {"Tauc gap, between like materials": "an error in a change of 29%, against a bar of 9% and 24% for predicting no change"}}, "density_g_per_cm3": {"mean": 5.088, "standard_error": 0.025, "cells": 6}, "youngs_modulus_gpa": null, "refractive_index": {"mean": 3.994, "standard_error": 0.066, "cells": 6}, "tauc_gap_ev": {"mean": 0.671, "standard_error": 0.047, "cells": 6}, "mean_coordination": {"mean": 2.933, "standard_error": 0.009, "cells": 6}, "mean_bond_length_angstrom": {"mean": 2.53, "standard_error": 0.005, "cells": 6}, "formation_energy_ev_per_atom": {"mean": 0.01, "standard_error": 0.002, "cells": 6}, "reuss_lower_bound_on_youngs_modulus_gpa": null, "neighbours": {"As": {"As": {"number": 1.238, "median_distance_angstrom": 2.489}, "Ge": {"number": 1.244, "median_distance_angstrom": 2.484}, "Se": {"number": 0.112, "median_distance_angstrom": 2.407}, "Te": {"number": 0.456, "median_distance_angstrom": 2.654}}, "Ge": {"As": {"number": 1.015, "median_distance_angstrom": 2.484}, "Ge": {"number": 0.5, "median_distance_angstrom": 2.532}, "Se": {"number": 1.066, "median_distance_angstrom": 2.415}, "Te": {"number": 1.122, "median_distance_angstrom": 2.661}}, "Se": {"As": {"number": 0.168, "median_distance_angstrom": 2.407}, "Ge": {"number": 1.953, "median_distance_angstrom": 2.415}}, "Te": {"As": {"number": 0.557, "median_distance_angstrom": 2.654}, "Ge": {"number": 1.679, "median_distance_angstrom": 2.661}, "Te": {"number": 0.061, "median_distance_angstrom": 2.86}}}, "spectrum": {"note": "Near and below the gap it includes the defect states that so fast a quench leaves. There one cell's transition can dominate, and so coarse a mesh can exaggerate it.", "photon_energy_ev": [0.2, 0.7, 1.2, 1.7, 2.2, 2.7, 3.2, 3.7], "epsilon_2": [0.0, 2.591, 5.33, 8.143, 10.667, 12.272, 13.123, 13.378]}, "each_cells_hse06_gap_between_levels_at_gamma_ev": [1.01, 0.775, 0.765, 0.439, 0.752, 0.682], "hse06_shift_of_the_spectrum_ev": 0.311, "each_cells_refractive_index": [3.833, 3.934, 4.05, 3.926, 3.925, 4.283], "notes_on_the_results": {"why_null": "Values of youngs_modulus_gpa and reuss_lower_bound_on_youngs_modulus_gpa that aren't known to be sound are left out.", "remarks": ["Cell 1 gave no response to a field. As VASP had left it, its gap in r²SCAN is under 0.25 eV on the spectrum's finer mesh, which is too narrow for a finite field, and its response is left out.", "Cell 2 gave no ions' response. The learned potential, which proposes the ions' moves, kept sliding into other minima.", "Cell 4 gave no response to a field. As VASP had left it, its gap in r²SCAN is under 0.25 eV, which is too narrow for a finite field.", "HSE06's highest filled and lowest empty levels at Γ may be a defect's.", "HSE06's shift is how much further apart it puts the six levels on each side of the gap, on average, than r²SCAN does.", "Tauc's line is fitted to the cells' mean r²SCAN spectrum of independent electrons, raised by HSE06's shift, where α is 100,000 to 400,000 cm⁻¹.", "The cells that have a spectrum have a mean density of 5.088 g/cm³.", "These cells' mean spectrum absorbs at the index's wavelength (α is about 30,000 cm⁻¹, before any cap), so that figure is the real part.", "The index depends on the place and the shape of its cut. With a linear ramp from 0.2 eV below the cut to 0.2 eV above it, in place of the cap, it would be 4.050."]}, "run_times": ["melt and quench on a learned NEP in LAMMPS, and an anneal on PET-MAD-S 1.6, 6 runs (96 to 101 atoms): 998 to 1,071 s each on 4 vCPUs (AMD EPYC).", "r²SCAN+rVV10 relaxation in our DFT code, 6 runs (96 to 101 atoms): 98 to 250 s each on 8 vCPUs (AMD EPYC, Intel Xeon).", "r²SCAN optical spectrum and HSE06 levels in our DFT code, 6 runs (96 to 101 atoms): 125 to 205 s each on 16 vCPUs (AMD EPYC)."]}